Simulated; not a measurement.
{"formula": "NaInTe2", "space_group": "I4/mcm", "property": "relaxed structure and ground state", "method": {"name": "PBEsol", "program": "VASP 6.6.1", "in_general": "The crystal is relaxed with density functional theory in VASP, a plane-wave PAW code, using PBEsol, a GGA functional, with spin. DFT starts from a learned potential's guess (PET-MAD or PET-OMat) where that lies near the starting structure, and from the starting structure too where the guess goes far. A few collinear magnetic orders are tried wherever a moment survives, and the relaxation keeps the starting symmetry unless such an order lowers it. All this is at 0 K, for perfectly ordered crystals, without zero-point energy, spin–orbit coupling, a Hubbard U or long-range dispersion forces. VASP gives the energies, forces and stresses, and our own optimiser moves the atoms and the cell, with the stress corrected for the finite cutoff.", "caveats": ["Spin–orbit coupling, which is left out, may narrow or close this gap. In our tests on 257 tellurides, pooled over methods from PBE and r²SCAN to hybrids and G₀W₀, it took 0.2 eV off the gap in the median, and up to 0.6."]}, "structure": {"cell": {"a": 8.219, "c": 7.145}, "sites": [["Na", "4a", 0, 0, 0.25], ["In", "4b", 0, 0.5, 0.25], ["Te", "8h", 0.1879, 0.6879, 0]], "relaxed_in": "PBEsol", "starting_structure": "a measured one from the Crystallography Open Database", "before_relaxation": {"space_group": "I4/mcm", "cell": {"a": 8.33, "c": 7.27}, "sites": [["Na", "4a", 0, 0, 0.25], ["In", "4b", 0, 0.5, 0.25], ["Te", "8h", 0.18, 0.68, 0]]}}, "values": {"volume_Å3_per_atom": 30.16, "density_g_per_cm3": 5.41, "formation_energy_eV_per_atom": -0.557, "band_gap_eV": 0.54, "least_direct_gap_eV": 0.7, "magnetic_order": "none"}, "measured": ["Measured at an unlisted temperature: a = 8.330 Å and c = 7.270 Å (Zeitschrift für Naturforschung B 27, 1308, 1972; COD 7222839). The relaxed volume is 4.3% smaller. In the measured cell, the relaxed fractional coordinates put every atom within 0.10 Å of its measured place."], "notes_on_the_results": {"notes": ["Relaxed NaInTe₂: space group I4/mcm, 8 atoms in the primitive cell, 30.16 Å³ per atom, 5.41 g/cm³", "Neighbours: Na has 8 Te at 3.49 Å. In has 4 Te at 2.82 Å [InTe₄ tetrahedron, angles 101 to 114°]. Te has 2 In at 2.82 Å (79° apart) and 4 Na at 3.49 Å. The shortest Na–Na distance is 3.57 Å and In–In 3.57 Å.", "Formation energy: −0.557 eV per atom, from bcc Na (space group Im-3m), tetragonal In (space group I4/mmm) and trigonal Te (space group P3_121).", "Magnetism: no moments survive from a start with parallel spins.", "Band gap (PBEsol): 0.54 eV, indirect, from a point near k = (0.19, 0.19, 0) to the zone-boundary point k = (1, 0, 0). The least direct gap is 0.70 eV, at the zone-boundary point k = (1, 0, 0). Spin–orbit coupling, which is left out, may narrow or close this gap. In our tests on 257 tellurides, pooled over methods from PBE and r²SCAN to hybrids and G₀W₀, it took 0.2 eV off the gap in the median, and up to 0.6. Here k is in the reciprocal axes of the conventional cell."]}, "run_times": {"this_calculation": ["VASP, PBEsol single point, 2 runs (8 atoms): 29 s (5×5×5 k-mesh) and 32 s (3×3×3 k-mesh, spin-polarised, light settings) on 16 vCPUs (AMD EPYC).", "The learned potential PET-OMat, finite-difference Hessian to precondition DFT's relaxation (8 atoms): 7 s on 4 vCPUs (Intel Xeon).", "VASP, PBEsol relaxation (8 atoms, 3×3×3 k-mesh, 4 steps): 53 s on 16 vCPUs (AMD EPYC).", "VASP, PBEsol single point with band energies (8 atoms, 5×5×5 k-mesh, bands at 92 k-points): 81 s on 16 vCPUs (AMD EPYC).", "Together these used 52 vCPU-minutes."]}}